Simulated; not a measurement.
{"formula": "Mg6Se5S", "space_group": "C2/m", "property": "self-trapping of a carrier as a small polaron", "of": {"carrier": "electron"}, "method": {"name": "r²SCAN supercell at one k-point, searched from several distortions in PBEsol, with the carrier's self-interaction avoided by taking its energy from an orbital of the distorted, neutral cell and its forces from a run with a twentieth of it", "program": "VASP 6.6.1, with our DFT code for the permittivities", "known_error": "In 34 cases in oxides and halides, of which only three were free holes, it agreed with measurement on whether a carrier traps itself."}, "notes": ["A starting distortion around a single atom was calculated for Mg, and for no other element.", "Only a few of the crystal's bonds and sites were distorted, so a trap elsewhere isn't ruled out.", "The remaining notes are on the crystal's structure and ground state.", "The gap in r²SCAN is typically 20 to 30% too narrow, by our tests."], "values": {"trapping_energy_eV": 0.0}, "structure": {"cell": {"a": 6.65, "b": 11.519, "c": 6.648, "beta": 109.47}, "sites": [["Mg", "4i", 0.2573, 0, 0.7463], ["Mg", "8j", 0.2447, 0.3375, 0.7469], ["Se", "2a", 0, 0, 0], ["Se", "4g", 0, 0.3331, 0], ["Se", "4h", 0, 0.1669, 0.5], ["S", "2d", 0, 0.5, 0.5]], "relaxed_in": "r²SCAN", "starting_structure": "a calculated one from the Alexandria database"}, "ground_state": {"method": "r²SCAN", "program": "our DFT code", "energy_above_hull_meV_per_atom": 16, "magnetic_order": "none"}, "notes_on_the_results": {"notes": ["The supercell has 48 atoms, and its images lie 10.2 Å apart. In that cell, at one mean-value k-point, away from Γ, VASP relaxed three starting distortions with PBEsol, in which none bound the electron, and then the likeliest of them with r²SCAN. In r²SCAN, at that k-point, the undistorted cell's lowest empty orbital is 70% on Mg and 28% on Se, counting only what lies within spheres about the atoms, which would miss much of it if it is s-like.", "No self-trapped electron was found. From the likeliest starting structure it spread too far to count as localised in both functionals, even when the forces that it exerts on the atoms were artificially increased. So the trapping energy is given as 0. A large polaron, wider than the cell, isn't ruled out."]}, "run_times": {"this_property": ["Our DFT code, r²SCAN single point (12 atoms, 36 k-points): 6 s on 4 vCPUs (AMD EPYC).", "Our DFT code, r²SCAN DFPT Γ-point phonons, permittivity and Born charges with their ground state (12 atoms, 4×4×4 k-mesh, further k-points of its own for the field's response): 51 s on 16 vCPUs (AMD EPYC)."]}}